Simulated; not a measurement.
{"formula": "Ho2O3", "space_group": "P-3m1", "property": "effective masses", "method": {"name": "r²SCAN without spin–orbit coupling or phonons, as the bare bands' conductivity masses, averaged over each edge's carriers at 300 K", "program": "Our DFT code and BoltzTraP2 26.3.1", "known_error": "We have no test with 4f electrons in the core, and in our tests against HSE06 with spin–orbit coupling, r²SCAN's mean masses were 8% off for the electrons of 12 semiconductors and 13% off for the holes of nine, which were mostly too light."}, "notes": ["A carrier's mass is the harmonic mean over directions.", "The distance to the next band is the least at one k-point, among the states within 0.1 eV of the edge.", "Real 4f levels, which are left out, can lie within the gap, and then take the place of a band edge.", "The remaining notes are on the crystal's structure and ground state.", "Ho is calculated as trivalent, with its 4f electrons held in the core, so their moment and levels are left out. Its PAW file is pslibrary's, regenerated with an added f projector that was set by agreement with VASP.", "The gap in r²SCAN is usually too narrow, but the 4f levels that are left out, above all Pr's and Tb's, can really lie inside a wide gap, and make the real one narrower still."], "caution": "The crystal's structure or ground state is in some doubt; see the notes after the results.", "values": {"electron_mass_mₑ": 0.82, "electron_masses_by_direction_mₑ": {"in the ab plane": 0.75, "along c": 1.0}, "electron_density_of_states_mass_mₑ": 1.3, "effective_density_of_conduction_states_at_300_K_per_cm3": 3.6e+19, "conduction_bottom_at": "K", "distance_to_the_next_conduction_band_eV": 1.65, "hole_mass_mₑ": 1.1, "hole_masses_by_direction_mₑ": {"in the ab plane": 1.7, "along c": 0.69}, "hole_density_of_states_mass_mₑ": 1.1, "effective_density_of_valence_states_at_300_K_per_cm3": 3.1e+19, "valence_top_at": "Γ", "distance_to_the_next_valence_band_eV": 0.42}, "structure": {"cell": {"a": 3.63, "c": 5.781}, "sites": [["Ho", "2d", "1/3", "2/3", 0.2493], ["O", "1a", 0, 0, 0], ["O", "2d", "1/3", "2/3", 0.646]], "relaxed_in": "r²SCAN", "starting_structure": "a calculated one from the Open Quantum Materials Database"}, "ground_state": {"method": "r²SCAN", "program": "our DFT code", "energy_above_hull_meV_per_atom": 52, "magnetic_order_without_4f_moments": "none"}, "notes_on_the_results": {"notes": ["The remaining notes are on the crystal's structure and ground state.", "The crystal lies 52 meV per atom above another structure of this formula, a measured one (COD 2101512) in space group Ia-3."]}, "run_times": {"this_property": ["Our DFT code, r²SCAN single point with band energies, 5 runs (5 atoms, 196 k-points): from 6 s (bands at 101 k-points) to 9 s (bands at 320 k-points) on 4 vCPUs (AMD EPYC), summing to 37 s.", "BoltzTraP2, band interpolation and Boltzmann transport (5 atoms, 3 bands, 532 irreducible k-points): 13 s on 4 vCPUs (AMD EPYC).", "Together these used 3.3 vCPU-minutes."]}}